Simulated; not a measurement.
{"formula": "RbPaI6", "space_group": "C2/m", "property": "Bader charges", "method": {"name": "r²SCAN+rVV10, with Bader's analysis of the density", "program": "our DFT code", "known_error": "In our tests on over 100 crystals, our DFT code's and VASP's mean charges of an element differed by 0.01 e in the median, and by about 0.3 e at most, in perchlorates, where our DFT code's match a calculation with all the electrons."}, "notes": ["A Bader charge is not an oxidation state: in a salt it's usually smaller, and in an alloy it also counts how the atoms share the space.", "Our own script averages the atoms' charges, and gives any maximum of the density on a bond between two like atoms of a non-metal or metalloid to those atoms.", "The values leave out spin–orbit coupling.", "The remaining notes are on the crystal's structure and ground state.", "Few compounds of Pa have been made, so a missing competing phase is likelier than usual.", "Where empty 5f levels set the gap, that in r²SCAN+rVV10 can be far narrower than a hybrid functional's, and we haven't tested it against measurement.", "With spin–orbit coupling a gap in r²SCAN+rVV10 is usually too narrow, so it needn't be nearer the real one than the gap without."], "caution": "The crystal's structure or ground state is in some doubt; see the notes after the results.", "values": {"mean_charges_e": {"Rb": 0.87, "Pa": 2.14, "I": -0.5}, "mean_basin_volumes_Å3": {"Rb": 33.1, "Pa": 20.7, "I": 53.2}}, "structure": {"cell": {"a": 9.03, "b": 11.819, "c": 7.258, "beta": 104.05}, "sites": [["Rb", "2a", 0, 0, 0], ["Pa", "2d", 0, 0.5, 0.5], ["I", "4i", 0.2174, 0, 0.6299], ["I", "8j", 0.1258, 0.3246, 0.781]], "relaxed_in": "r²SCAN+rVV10", "starting_structure": "a calculated one from the Alexandria database"}, "ground_state": {"method": "r²SCAN+rVV10", "program": "our DFT code", "energy_above_hull_meV_per_atom": 0, "magnetic_order": "none"}, "notes_on_the_results": {"notes": ["The remaining notes are on the crystal's structure and ground state.", "The crystal's strongest bonds, judged by their lengths, formed layers before its relaxation, and now form a three-dimensional network."]}, "run_times": {"this_property": ["Our DFT code, r²SCAN+rVV10 single point with Bader charges (8 atoms, 120 k-points): 51 s on 4 vCPUs (Intel Xeon)."]}}